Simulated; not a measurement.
{"formula": "CaY4Au5", "space_group": "P4/mmm", "property": "orbital make-up of the electronic states", "method": {"name": "r²SCAN, with Löwdin's projections of the states", "program": "our DFT code", "known_error": "In our tests on 61 crystals, our DFT code and VASP agreed within 0.05 eV on a centre and 1 point on a share nine times in ten, but another choice of orbitals often changes a share by 10 to 60% of itself, and typically moves a centre by 0.1 eV, or by 0.3 for an early metal's d and 0.7 for a metal's p."}, "notes": ["Our DFT code projects the states on free atoms' orbitals, made orthogonal by Löwdin's method, and our own script averages over energy, so counts and shares are approximate.", "A shell's centre is the mean energy of the middle 80% of its filled states, over all its element's atoms, and its marks are the means around their 10% and 90% points. Its count includes its share of the bonds, so a formally empty shell has one too.", "Energies are from the Fermi level, and states are counted down to −12 eV, or −17 for Y 4d. A shell may have gaps between its marks, so its centre is a mean and needn't be a level. Weight in a distant band can pull a mark far out, and the centre too.", "Densities of states are of both spins, and are converged to about 5%, except beside narrow peaks and in dips. Those at the Fermi level are averaged over about 0.1 eV, so beside a steep edge they take in its tail.", "The rest of the states lies in shells that aren't named, such as most elements' outer s, or in no orbital, as between the atoms. Most metals' empty p shells aren't projected on, so their neighbours' counts and shares take in part of that weight.", "The empty d shell of Ca is projected on for the shares, and not for the counts.", "The d shells of Ca and Y are wide enough to take in part of the neighbours' states, so their weight in the filled states and at the Fermi level can be too high.", "These states are calculated without spin–orbit coupling, which would split Au 5d."], "structure": {"cell": {"a": 3.585, "c": 18.053}, "sites": [["Ca", "1a", 0, 0, 0], ["Y", "2g", 0, 0, 0.2008], ["Y", "2g", 0, 0, 0.4007], ["Au", "1d", 0.5, 0.5, 0.5], ["Au", "2h", 0.5, 0.5, 0.1093], ["Au", "2h", 0.5, 0.5, 0.3012]], "relaxed_in": "r²SCAN", "starting_structure": "a calculated one from the Alexandria database"}, "values": {"filled_shells": {"Y 4d": {"electrons_per_atom": 2.2, "centre_eV": -2.63, "lower_mark_eV": -5.6, "upper_mark_eV": -0.3}, "Au 5d": {"electrons_per_atom": 9.6, "centre_eV": -4.97, "lower_mark_eV": -5.6, "upper_mark_eV": -4.1}}, "states_at_the_fermi_level_per_eV_per_atom": 0.55, "mean_states_per_eV_per_atom_in_ranges_from_the_fermi_level": {"−1.5 to 0 eV": 0.52, "−0.3 to 0 eV": 0.59, "0 to 0.3 eV": 0.54, "0 to 1.5 eV": 0.72}, "shares_at_the_fermi_level_percent": {"Y 4d": 51, "Ca 3d": 7, "Au 5d": 7, "the rest": 35}, "states_at_the_fermi_level_per_eV_per_atom_of_its_element": {"Ca 3d": 0.4, "Y 4d": 0.69, "Au 5d": 0.076}}, "ground_state": {"method": "r²SCAN", "program": "our DFT code", "energy_above_hull_meV_per_atom": 37, "magnetic_order": "none"}, "notes_on_the_results": {"notes": ["Within 1.5 eV of the Fermi level the density of states, per eV and atom and averaged over about 0.1 eV, is highest (1.24) at +0.90 eV. It stays above half of that from +0.43 to +1.08 eV. Within 1.5 eV of the Fermi level it is lowest (0.23) at the lower end of that range."]}, "run_times": {"this_property": ["Our DFT code, r²SCAN single point with density of states, 2 runs (10 atoms, 300 k-points, 1,296-point k-mesh for the density of states): 24 to 25 s each on 16 vCPUs (AMD EPYC).", "Of these, the runs added for the analysis of the shells (methods run: r²SCAN) used 6.7 vCPU-minutes.", "Of these, the runs added for the analysis of the Fermi level (methods run: r²SCAN) used 6.4 vCPU-minutes.", "A calculation may also rest on runs that weren't added for it."]}}